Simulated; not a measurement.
{"formula": "Hf2Pt2In", "space_group": "P4/mbm", "property": "optical response and colour of a metal", "method": {"name": "r²SCAN", "program": "dft", "known_error": "In our tests on 21 metals, its reflectance near 633 nm missed the measured one by 4 percentage points in the median, but by 19 to 28 in copper, TiN and AuAl₂, and in an earlier test by 38 in VN."}, "notes": ["The spectrum is that of independent particles, without local fields or spin–orbit coupling. The free electrons' damping isn't calculated, but taken as 0.1 eV. The transitions between bands are smeared by 0.1 eV, and their lifetimes, which would smooth peaks and dips, are left out.", "A reflectance is a flat surface's at normal incidence, and the colour is that of its mirror reflection in daylight. They and ε are means over polarisations. The film is free-standing and has that mean ε, and the sunlight is AM1.5G. The sphere is far smaller than the wavelength, and a value for a range is a mean over photon energy.", "The lowest plasmon is taken as the first energy at which ε₁ rises through zero with an ε₂ under 2, or under 5 if that zero is sharp. The strongest peak of energy loss can lie far higher. Over 8 eV ε₁ often grazes zero, so the plasmon can be many eV wide, and another zero could have counted. Its energy hasn't been tested against measurement."], "structure": {"cell": {"a": 7.558, "c": 3.349}, "sites": [["Hf", "4g", 0.1659, 0.6659, 0], ["Pt", "4h", 0.3689, 0.8689, 0.5], ["In", "2b", 0, 0, 0.5]], "relaxed_in": "r²SCAN", "starting_structure": "a calculated one from the Open Quantum Materials Database"}, "values": {"unscreened_plasma_energy_of_free_electrons_eV": 4.41, "least_unscreened_plasma_energy_over_polarisations_eV": 2.8, "polarisation_of_plasmon_and_onset": "along c", "lowest_plasmon_eV": 14.5, "interband_onset_eV": null, "reflectance_percent": {"450 nm": 49, "550 nm": 50, "633 nm": 56, "650 nm": 57}, "permittivity_at_633_nm": {"ε1": 1.1, "ε2": 16}, "interband_ε2": {"0.5 eV": 28, "0.75 eV": 39, "1 eV": 35, "1.25 eV": 39, "1.5 eV": 25, "2 eV": 16, "3 eV": 16, "5 eV": 10}, "colour_CIELAB": {"L*": 77, "a*": 3, "b*": 2, "C*": 4}, "sunlight_absorbed_by_an_opaque_piece_percent": 41, "daylight_through_a_10_nm_film_percent": 26, "width_of_hyperbolic_range_eV": 0.0, "absorption_of_a_small_sphere_in_water_um2_per_um3": {"400 to 700 nm": 15, "700 to 1350 nm": 4.0}, "mean_interband_ε2_from_800_to_2500_nm": 34}, "ground_state": {"method": "r²SCAN", "program": "dft", "energy_above_hull_meV_per_atom": 13, "magnetic_order": "none"}, "notes_on_the_results": {"notes": ["The free electrons' plasma energy is 4.41 eV (2.8 across c and 6.5 along c). The plasmon is given for light polarised along c, where the crystal conducts best. That polarisation's ε₁ first rises through zero at 2.80 eV, but with an ε₂ of 9.1 that is too damped to count as a plasmon. The lowest zero that is sharp, or has little loss, is the plasmon at 14.50 eV.", "Up to 8 eV, the mean ε₂ of the transitions between bands has a local peak of 40 at 1.2 eV. For light polarised along c, the ε₂ of the transitions between bands is already over 1 at 0.3 eV, the lowest energy that is looked at, so no onset is given. A clear window, in which it stays under 1 just above the plasmon, is looked for only where the plasmon lies under 5 eV.", "At 633 nm, by axis, ε is 6.9 + 20i across c and −11 + 9.8i along c. Depending on the polarisation, it reflects 49% across c and 69% along c, a contrast of 20 points.", "The absorption of a small sphere of it in water has no strong, clear peak between 0.5 and 5 eV, but rises to 48 μm² per μm³ by 5 eV. The sphere's plasmon needs ε₁ near −3.5 and a small ε₂.", "From 0.42 eV to 2.79 eV, ε₁ is negative for one polarisation and positive for another, and that is the widest of several such stretches. But to count as hyperbolic it has to be larger in size than ε₂ in both, and no such range is 0.05 eV wide. Within that stretch it comes nearest at 0.64 eV, where ε is 30 + 35i across c and −82 + 43i along c.", "The remaining notes are on the crystal's structure and ground state.", "The crystal lies 13 meV per atom above another structure of this formula, one built by analogy with a form of Hf₂Pd₂In, in space group P4_2/mnm."]}, "run_times": {"this_property": ["r²SCAN single point with independent-particle optics (10 atoms, 288 k-points, 144-point k-mesh for the optics, 200 bands, k·p interpolation between the k-points): 96 s on 4 vCPUs (AMD EPYC)."]}}